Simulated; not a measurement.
{"formula": "Tl2MoO4", "space_group": "C2", "property": "effective masses", "method": {"name": "r²SCAN without spin–orbit coupling or phonons, as the bare bands' conductivity masses, averaged over each edge's carriers at 300 K", "program": "The DFT code and BoltzTraP2 26.3.1", "known_error": "Without spin–orbit coupling, masses in compounds of Tl, Pb, Bi, Po or At can be far off, and in our tests on two lead chalcogenides were about four times the measured ones or more."}, "notes": ["A carrier's mass is the harmonic mean over directions.", "The distance to the next band is the least at one k-point, among the states within 0.1 eV of the edge.", "Spin–orbit coupling on its heavy atoms can change the masses markedly.", "Coordinates of k are in the reciprocal axes of the conventional cell.", "The remaining notes are on the crystal's structure and ground state.", "In a wide-gap oxide of Ti, V, Nb, Ta, Mo or W, the gap in r²SCAN is typically 0 to 15% below the measured edge of absorption, by our tests.", "With spin–orbit coupling a gap in r²SCAN is usually too narrow, so it needn't be nearer the real one than the gap without."], "values": {"electron_mass_mₑ": 2.7, "electron_masses_by_direction_mₑ": {"at 15° from the normal to the bc plane": 1.4, "at 15° from c": 3.8, "along b": 6.4}, "electron_density_of_states_mass_mₑ": 6.6, "effective_density_of_conduction_states_at_300_K_per_cm3": 4.3e+20, "conduction_bottom_at": "near k = (0.56, 0.02, 0.44)", "distance_to_the_next_conduction_band_eV": 0.18, "hole_mass_mₑ": 1.4, "hole_masses_by_direction_mₑ": {"at 3° from the normal to the bc plane": 1.1, "at 3° from c": 1.5, "along b": 2.0}, "hole_density_of_states_mass_mₑ": 1.4, "effective_density_of_valence_states_at_300_K_per_cm3": 4.2e+19, "valence_top_at": "Γ", "distance_to_the_next_valence_band_eV": 0.39}, "structure": {"cell": {"a": 10.454, "b": 6.498, "c": 8.046, "beta": 91.41}, "sites": [["Tl", "2a", 0, 0, 0], ["Tl", "2b", 0, 0.0422, 0.5], ["Tl", "4c", 0.164, 0.4974, 0.8183], ["Mo", "4c", 0.1609, 0.5194, 0.3075], ["O", "4c", 0.0506, 0.726, 0.3024], ["O", "4c", 0.0841, 0.3152, 0.1973], ["O", "4c", 0.1981, 0.437, 0.5125], ["O", "4c", 0.1973, 0.0928, 0.7943]], "relaxed_in": "r²SCAN", "starting_structure": "a measured one from the Crystallography Open Database"}, "ground_state": {"method": "r²SCAN", "program": "dft", "energy_above_hull_meV_per_atom": 0, "magnetic_order": "none"}, "run_times": {"this_property": ["r²SCAN single point with band energies, 5 runs (14 atoms, 36 k-points): from 9 s (bands at 57 k-points) to 35 s (bands at 294 k-points) on 16 vCPUs (AMD EPYC), summing to 2.2 min.", "r²SCAN single point with band energies (14 atoms, 36 k-points, bands at 1 k-point): 12 s on 4 vCPUs (AMD EPYC).", "BoltzTraP2, band interpolation and Boltzmann transport (14 atoms, 5 bands, 572 irreducible k-points): 5 s on 4 vCPUs (AMD EPYC).", "Together these used 36 vCPU-minutes."]}}